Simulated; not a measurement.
{"formula": "SrMoO3", "space_group": "P-1", "property": "magnetic ground state among collinear orders", "method": {"name": "r²SCAN+U (U = 2.7 eV on Mo)", "program": "dft", "known_error": "On oxides and halides with a U in our tests, it told rightly whether a magnet has a net moment or is an antiferromagnet in 158 of 184, missed measured ordered moments by 0.3 μB on average, and gave an order to 10 of 11 that really have none. Its competing phases and elements may have used one too. Put on one zero, their energies agreed within 0.13 meV per atom in nine of ten, but about one magnetic run in fifty ended in another state."}, "notes": ["The moments are spins alone, and a site's is that within a sphere whose radius is about 0.4 of its atom's shortest bond. That holds only a third to three quarters of a 4d or 5d ion's spin.", "A label such as Mo1 counts that element's sites, in the structure's order.", "The gap in r²SCAN+U may be too narrow, but a U on Mo or W can also open a gap in a crystal that is really a metal.", "With a U, an order of the d orbitals can distort a crystal far more than it really does."], "caution": "Some of these results are doubtful; see the notes after them.", "structure": {"cell": {"a": 5.613, "b": 5.619, "c": 5.651, "alpha": 119.44, "beta": 91.23, "gamma": 118.53}, "sites": [["Sr", "2i", 0.2481, 0.4991, 0.7471], ["Mo", "1a", 0, 0, 0], ["Mo", "1f", 0.5, 0, 0.5], ["O", "2i", 0.2064, 0.9775, 0.271], ["O", "2i", 0.2263, 0.4911, 0.2843], ["O", "2i", 0.3131, 0.0542, 0.8034]], "relaxed_in": "r²SCAN+U (U = 2.7 eV on Mo)", "starting_structure": "a calculated one from the Alexandria database"}, "values": {"magnetic_order": "antiferromagnetic", "kind_of_order_is_decided_in_this_method": true, "net_moment_μB_per_formula_unit": 0.0, "site_moments_μB": {"Mo1": [1.03, -1.03], "Mo2": [1.02, -1.02]}, "list_of_orders": [{"order": "the ground state's order (spins opposed in none of the Mo1–Mo2 pairs at 3.94 Å, all at 4.02 Å and all at 4.05 Å)", "energy_meV_per_magnetic_atom": -113}, {"order": "spins opposed in none of the Mo1–Mo2 pairs at 3.94 Å, all at 4.02 Å and none at 4.05 Å", "energy_meV_per_magnetic_atom": -63}, {"order": "spins opposed in none of the Mo1–Mo2 pairs at 3.94 Å, none at 4.02 Å and all at 4.05 Å", "energy_meV_per_magnetic_atom": -62}, {"order": "spins opposed in all of the Mo1–Mo2 pairs at 3.94 Å, all at 4.02 Å and all at 4.05 Å", "energy_meV_per_magnetic_atom": -28}, {"order": "parallel spins", "energy_meV_per_magnetic_atom": 0}]}, "ground_state": {"method": "r²SCAN+U", "program": "dft", "energy_above_hull_meV_per_atom": 0}, "notes_on_the_results": {"notes": ["By their coarse meshes of k-points, the list's energies can be several meV off.", "The crystal's relaxation began in space group C2/m with 10 atoms in the primitive cell, and didn't keep that symmetry.", "Spins are parallel out to 3.94 Å, and opposed in all of the Mo1–Mo2 pairs at 4.02 Å and in all at 4.05 Å. The spins form alternating (1 1 −1) layers, 2.9 Å apart. The pairs that O bridges at over 140° are Mo–O–Mo at 3.94 Å (164°), all parallel; and Mo–O–Mo at 4.02 Å (161°) and 4.05 Å (166°), all opposed.", "This is the lowest state found from 19 collinear starts. The list's distances and energies, per Mo, are from rougher runs with fewer k-points, on one structure close to the final one. With the two compared states relaxed and with the full k-points, this state lies 90 meV per Mo below parallel spins. The list leaves out further states, from −10.2 up.", "The electrons with a U may settle in several states, and this is the lowest that a search found in this cell. The orbitals with a U have less symmetry than the starting structure, and the atoms were free to follow. A run that starts from free atoms' orbitals, with high parallel spins, ends instead in another insulating state. Before DFT's relaxation, which may have begun from a structure that a learned potential had relaxed, that lies 6 meV per atom above the lowest state that a search of the orbitals finds."]}}